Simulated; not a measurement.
{"formula": "TiCrGeC", "space_group": "P-3m1", "property": "magnetic moments under pressure", "method": {"name": "r²SCAN, from cells of slightly less and more volume with the shape and atoms relaxed, at 0 K", "program": "dft", "known_error": "In our tests of r²SCAN on three strongly magnetic metals, the net moment's fall with pressure was within 12% of the measured one in two of them, but three times too small in YFe₂, and in 29 crystals whose d ln m/d ln V was 1 or more, another meta-GGA found no magnetic order in half, and typically differed by a factor of two in the rest."}, "notes": ["The remaining notes are on the crystal's structure and ground state.", "r²SCAN puts the magnetic metals Cr, Fe and Co too low in energy beside many of their compounds, so one that has been made can seem unstable, most of all where that element is among its competing phases.", "r²SCAN can give a metal moments that are too large, or that the real one lacks, and can choose the wrong order."], "values": {"log_moment_slope_with_log_volume": 1.11, "hydrostatic_bulk_modulus_GPa": 158}, "structure": {"cell": {"a": 3.059, "c": 12.531}, "sites": [["Ti", "2d", "1/3", "2/3", 0.0928], ["Cr", "2d", "1/3", "2/3", 0.4197], ["Ge", "2d", "1/3", "2/3", 0.7417], ["C", "1a", 0, 0, 0], ["C", "1b", 0, 0, 0.5]], "relaxed_in": "r²SCAN", "starting_structure": "a calculated one, made by putting other elements into a structure from the Materials Project or the Crystallography Open Database and relaxing it with the learned potential PET-OMat"}, "ground_state": {"method": "r²SCAN", "program": "dft", "energy_above_hull_meV_per_atom": 28, "magnetic_order": "antiferromagnetic"}, "notes_on_the_results": {"notes": ["With 2% less and more volume (steps of 0.02 in ln V), and the shape and atoms relaxed, in the same magnetic order, the pressure changes by +3.29 and −3.02 GPa, which is a bulk modulus of 158 GPa. Each 1% of volume changes a by 0.32% and c by 0.36%.", "The integral of the spin density's size, which is 0.67 μB per atom, changes by −2.28% when squeezed and by +2.15% when stretched, so d ln m/d ln V is 1.11."]}, "run_times": {"this_property": ["r²SCAN relaxation in a fixed cell, 5 runs (8 atoms, 972 k-points, spin-polarised): from 17 s (1 step) to 27 s (4 steps) on 16 vCPUs (AMD EPYC), summing to 1.9 min."]}}